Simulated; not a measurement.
{"formula": "FeBO3", "space_group": "R-3c", "property": "the gap and the moments in a hybrid functional", "method": {"name": "a hybrid functional, starting from the crystal as relaxed in r²SCAN+U (U = 2.5 eV on Fe)", "program": "dft", "settings": {"hybrid": "r2SCAN0"}, "run_in": "r²SCAN0", "as_run": ["The DFT code calculated the crystal as relaxed in r²SCAN+U, with no atom moved and in its magnetic order, in r²SCAN0, which has 25% exact exchange at every range, with the rest of exchange and correlation from r²SCAN."], "in_general": "Bands and any moments are made self-consistent in the hybrid from the ground state's magnetic order, with atoms held and without spin–orbit coupling. The less a crystal screens, the more exact exchange it needs. In our tests against 125 nonmagnetic solids' measured gaps, HSE06 was mostly nearer where PBE0 gave under 5 eV, which averaged 0.5 too wide. PBE0 was nearer above. Beyond 6.5 eV both fell short. The DFT code gives the levels and the moments, and our own scripts find the band edges among them."}, "notes": ["The DFT code calculated the crystal as relaxed in r²SCAN+U, with no atom moved and in its magnetic order, in r²SCAN0, which has 25% exact exchange at every range, with the rest of exchange and correlation from r²SCAN."], "values": {"band_gap_by_r²SCAN0_in_eV": 5.14}, "structure": {"cell": {"a": 4.633, "c": 14.535}, "sites": [["Fe", "6b", 0, 0, 0], ["B", "6a", 0, 0, 0.25], ["O", "18e", 0.2972, 0, 0.25]], "relaxed_in": "r²SCAN+U (U = 2.5 eV on Fe)", "starting_structure": "a measured one from the Crystallography Open Database"}, "notes_on_the_results": {"notes": ["Band gap (r²SCAN0): 5.14 eV, direct, at the zone-boundary point k = (0.5, 0, 0.5). r²SCAN+U's own gap is 2.63 eV, and direct. Here k is in the reciprocal axes of the conventional cell.", "Moments in r²SCAN0: Fe 4.18 (4.05 before) μB, with a net moment of 0.00 μB per formula unit."]}, "run_times": {"this_calculation": ["r²SCAN0 single point with band energies (10 atoms, 108 k-points, bands at 4 k-points, spin-polarised): 22 s on 16 vCPUs (AMD EPYC)."]}}